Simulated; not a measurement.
{"fragment": "SiH2I", "formula": "SiH2I", "covered_by": "CH3CH(CH3)O*, 6 in the cell, or 4.4 a nm²", "face": "C54-TiSi₂(111)", "about": "Part of a network of reactions for the thermal atomic layer deposition of TiSi2 on itself. The slab was cut from the crystal at rev-vdW-DF2's lattice (a = 4.805, b = 8.267, c = 8.541 Å), and is 6.9 Å thick, with its lowest 42% of atoms held and Si outermost. In rev-vdW-DF2 it had the lowest surface energy of 26 endings of 9 low-index faces that aren't polar, each in its smallest cell, at chemical potentials midway between those of the film's equilibria with its two neighbouring solids. In rev-vdW-DF2's tests of this slab with Cl, CO and an adatom, a finer k-mesh than the energies' moved an energy of adsorption by up to 0.01 eV (1.1%), a wider cell (where the site was the same) by 0.006 eV (0.5%), and more held layers by 0.04 eV (3.5%), where the percentages are of those energies' mean size. The film is taken to be this form of the crystal, though it may grow in another, or be amorphous.", "method": "Plane-wave PAW DFT in our DFT code. rev-vdW-DF2 made the structures and vibrations, from starts that learned potentials proposed, and r²SCAN+rVV10, optB88-vdW and RPBE are single points on those structures. optB88-vdW is close kin to rev-vdW-DF2, so their agreement shows little. RPBE has no dispersion, so it binds large fragments too weakly, to the slab and to each other. A star marks what is adsorbed. Energies are electronic, with no zero-point energy unless they say so. PET-MAD ran with D3 dispersion. The slab is Ti24Si48, with its lowest 30 atoms held, in a cell of 1.36 nm² by 25 Å, with a dipole correction. Its k-mesh is 2×2 shifted for structures and 3×3 for energies, which are extrapolated from a Gaussian smearing of 0.2 eV. Each energy had a search for lower electronic states. rev-vdW-DF2's also tested for a magnet, and the other methods have spin only where it found one. In a bond or a structure the slab's atoms are marked (s) and the layer's (l), and z is from the slab's highest atom under the layer alone. Atoms count as bonded within 1.22 times the sum of their covalent radii plus 0.1 Å, and hollows of different stacking aren't told apart. Wavenumbers are with the slab held still, so by the reduced mass the stretch of a bond to one of its atoms is too low, by up to about half where that atom is much the lighter. The layer is held still too, so the stretch of a heavy atom's bond to one of its light atoms can be several times too low. The layer's copies are spectators, and whatever the equation names is added to them. Every structure has that same count, which stay whole on the slab but are arranged anew, and its energy is taken against the layer alone, as its own search arranged it, which needn't be the lowest way. What is added can squeeze the spectators into the rest of a small cell, which can cost more than on a wide face at this coverage. Only a metal atom that is added, bare or in a complex, may bond to spectators, and not if one of its ligands is their like. Any other bond to one counts as another species, and so as another step. Whether such a layer would form, or last at a process's temperature, isn't tested here.", "the_layer_alone_in_rev-vdW-DF2": {"copies_by_their_bonds": {"O to 1 Si": 3, "O to 1 Si and 1 Ti": 3}, "it_rebuilds_the_face": "It moves atoms of the slab by up to about 1.1 Å."}, "known_errors": ["Against 9 binding energies of H, O and small molecules on Ru, Rh and Ir, derived from measurements, the mean absolute error was 0.33 eV (29% of the mean size) in rev-vdW-DF2, 0.49 (43%) in r²SCAN+rVV10, 0.33 (29%) in optB88-vdW and 0.29 (25%) in RPBE. In rev-vdW-DF2, all of them were too strong. RPBE's error is mostly that of NH₃ and two alkanes, which it binds too weakly or not at all. In rev-vdW-DF2, 7 differences between them of over 0.2 eV (0.61 on average) were 25% off, and 100% had the right sign. So rev-vdW-DF2 missed our pass mark (0.2 eV and 25%, with differences under 50% off and 85% right in sign). Trends between faces are barely tested. No measured case had a halogen, a precursor or a large ligand, or was on Mo or a compound.", "That check is of clean faces. Among spectators only two values were checked, water's binding among O on Ru and CO's barrier to burning among O on Rh (with 0.44 of a layer, against the measured 0.5), and the mean absolute error was 0.18 eV (20% of the mean size) in rev-vdW-DF2, 0.33 (37%) in r²SCAN+rVV10, 0.18 (21%) in optB88-vdW and 0.27 (30%) in RPBE. These are too few for a pass.", "A lower arrangement may exist. A fragment that is no step's reactant has seldom had such a start.", "Of 161 random states and tops on covered faces, a search twice as long from another seed found one lower by over 0.1 eV for 29 (18%), by 1.12 eV at most, and only a higher one for 25. It found one for 1 of the 2 that had none.", "In 14 random cases with no spin in the narrower cells, VASP's r²SCAN+rVV10 gave the saddles' heights over their two ends within 0.008 eV of this program's on average (1.0% of their mean size), and 0.04 eV at worst."], "search": "The learned potential PET-MAD relaxed 124 starts, and then 64 changes to the lowest. Some were set aside, as it broke up (10 starts); one of the slab's atoms left its site (9 starts); two spectators came within bonding distance (4 starts); it bonded to a spectator (4 starts); a spectator rose out of contact with the slab (2 starts). Another learned potential relaxed the lowest again. DFT relaxed 2 of the proposed structures.", "reaction": "SiH4(g) + HI(g) → SiH2I* + 1.5 H2(g)", "its_energy_eV": {"covered": {"rev-vdW-DF2": -0.59, "r²SCAN+rVV10": -0.63, "optB88-vdW": -0.62, "RPBE": 1.0, "range": "1.63 eV, 230% of their mean size (0.04 eV without RPBE)", "signs": "differ, but only by RPBE's"}, "clean": {"rev-vdW-DF2": -1.49, "r²SCAN+rVV10": -1.47, "optB88-vdW": -1.46, "RPBE": -0.79}}, "rise_from_the_clean_face_eV": {"rev-vdW-DF2": 0.9, "r²SCAN+rVV10": 0.84, "optB88-vdW": 0.84, "RPBE": 1.8, "range": "0.96 eV, 88% of their mean size (0.06 eV without RPBE)", "signs": "agree"}, "in_rev-vdW-DF2": {"bonded": "Si to 1 Si and 1 Ti; H to 1 Ti", "bonded_on_the_clean_face": "Si to 1 Si and 1 Ti; I to 1 Si", "bonds_to_the_slab_Å": {"Si1–Si(s)": [2.31], "Si1–Ti(s)": [2.76], "H2–Ti(s)": [1.98]}, "own_bonds_Å": {"Si1–H2": 1.57, "Si1–H3": 1.49, "Si1–I4": 2.55}, "bader_charge_e": -0.37, "bader_charges_e": {"Si1": 1.37, "H2": -0.65, "H3": -0.61, "I4": -0.48}, "work_function_eV": {"the_layer_alone": 3.34, "with_it": 3.88}, "wavenumbers_cm-1": "43 47 55 190 230 334 457 688 710 1085 1644 2174", "to_the_nearest_spectators_Å": ["Si1–H(l) 2.73", "Si1–H(l) 3.11", "I4–H(l) 3.12"], "structure_Å": "Si1 0.00 0.00 0.95; H2 1.37 0.50 0.36; H3 -0.88 1.15 1.28; I4 0.83 -0.57 3.30; Ti(s) 1.04 0.31 -1.59; Si(s) -0.56 -1.62 -0.59; H(l) -2.47 -0.50 1.99; H(l) 0.67 3.01 1.34; H(l) 3.61 -1.09 1.97"}, "notes_on_the_results": {"doubts": ["SiH2I*, with the layer, moves an atom of the slab by about 1.19 Å, so it doesn't simply lie on the face as that was cut."]}, "run_times": ["a search for a fragment's layers with the learned potential PET-MAD (204 atoms): 7,792 s on 16 vCPUs (AMD EPYC).", "anneals by molecular dynamics, and relaxations with a learned potential, and not DFT (138 atoms): 134 s on one shared H100.", "relaxations with a learned potential, and not DFT, 2 runs (138 to 142 atoms): 3 s each on one shared H100.", "rev-vdW-DF2 relaxation of a slab in our DFT code, 7 runs (138 to 142 atoms): 132 to 357 s each on 16 vCPUs (AMD EPYC, Intel Xeon).", "rev-vdW-DF2 single point on a slab in our DFT code, with a search for lower electronic states, 3 runs (138 to 142 atoms): 53 to 401 s each on 16 vCPUs (AMD EPYC).", "a search for a fragment's poses with the learned potential PET-MAD (76 atoms): 209 s on 16 vCPUs (AMD EPYC).", "a search for a fragment's poses among spectators with the learned potential PET-MAD (142 atoms): 1,408 s on 16 vCPUs (AMD EPYC).", "r²SCAN+rVV10 single point on a slab in our DFT code, with a search for lower electronic states, 2 runs (138 to 142 atoms): 175 to 217 s each on 16 vCPUs (AMD EPYC, Intel Xeon).", "optB88-vdW single point on a slab in our DFT code, with a search for lower electronic states, 2 runs (138 to 142 atoms): 74 to 77 s each on 16 vCPUs (AMD EPYC).", "RPBE single point on a slab in our DFT code, with a search for lower electronic states, 2 runs (138 to 142 atoms): 62 to 112 s each on 16 vCPUs (AMD EPYC, Intel Xeon).", "rev-vdW-DF2 force constants of an adsorbate by finite differences in our DFT code (142 atoms): 284 s on 16 vCPUs (AMD EPYC)."]}